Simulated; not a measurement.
{"film": "amorphous In–Zn oxide (In:Zn = 1:1)", "defect": "one added H", "method": "Plane-wave PAW DFT in VASP 6.6.1, with the potentials In_d, Ga_d_GW, Zn, O and H, at 450 eV, in a periodic amorphous cell of about 72 metal atoms, made self-consistent at the one k-point (¼, ¼, ¼). Each run begins with a rough one in PBEsol, which in a charged cell gives a BRMIX warning, as it starts from neutral atoms. Every run is a single point at a structure that r²SCAN relaxed in our DFT code, in a cell that a learned potential had quenched. A defect's structure is a minimum from a search about one site. It needn't be the lowest there, nor its charge the stable one. The cell has one defect for about 100 O, and a uniform background cancels any charge. Its O are matched to the perfect film's by the least movement, which also names any vacant site, and a distance from the defect is from the nearest of that site and its H. r²SCAN and LAK are meta-GGAs, and HSE06 is a screened hybrid. A quadrupole coupling, as NMR sees it, is C_Q = eQV_zz/h, where V_zz is the largest principal value in size of the electric field gradient at the nucleus, with the atoms at rest and no spin. η is that tensor's asymmetry, from 0 to 1, and near 1 the sign of C_Q means little. Q is 2.85783 for ²H, −25.58 for ¹⁷O, 772 for ¹¹⁵In, 107 for ⁷¹Ga and 122 for ⁶⁷Zn, in mb (Pyykkö, Mol. Phys. 116, 1328, 2018), the last good to 8%. The cores are frozen, so their polarisation is left out. The atoms described are any H, any hydroxyl's O, the nearest metal to any H on metal and, where electrons are trapped, the nearby metal or pair of metals whose spheres gain most s electrons in r²SCAN. Beside an H, those must also match the metals that hold the electrons in our DFT code. If that leaves no O or no metal, the most changed one is added, which is that within 4 Å whose 1s level the defect moves most, up or down. In, Ga and Zn count as bonded to O within 2.65, 2.35 and 2.5 Å, and to H within 2.45, 2.2 and 2.25, and H to O within 1.3.", "film's_making": "The film is modelled by 7 cubic, periodic and stoichiometric cells of 162 atoms, with no surface and no hydrogen of their own. A learned potential cooled each from a melt, at 10 K/ps from 1,900 to 700 K, at no pressure. 5 more of this film's cells were dropped for beginning to crystallise. r²SCAN relaxed the cells to zero pressure, though a cube keeps a shear stress of about 1 GPa, and aged them: it put a vacancy (neutral, and +2) or a proton at each O, or a hydride beside each metal atom, relaxed, undid that and relaxed again, and kept any form that was over 0.04 eV lower with no O–O or metal–metal bond. A wider search can still find lower ones. A sputtered or ALD film isn't made so, and its structure may differ.", "known_errors": "Against PySCF's r²SCAN with all electrons in 11 small molecules, the gradients at In, Ga and Zn were on average 10 to 12% too small with the usual potentials, and 2 to 4% with semicore ones, which free the next s and p shells. With either they were about 4% too small at O, and 3% too large at H. In four cells of amorphous InGaZnO₄, semicore potentials raised In's by 10%, Ga's by 9% and Zn's by 4%. No value here is corrected for that. In five defects' cells with the usual potentials, a cutoff of 600 eV or four k-points moved an element's in r²SCAN by under 1% on average. No larger cell was tried, and no second code has repeated a film.", "lab_check": "Against seven measured couplings of Zn, Ga and O in crystalline oxides and hydroxides, r²SCAN's median miss was 20%, which misses our bar of 15%, LAK's 20% and HSE06's 18%. r²SCAN's were 20 to 26% too small at three Ga, 43% at the one Zn, and up to 17% too large at three O. With semicore potentials, which we tried afterwards, its median miss was 18%. We found none at In or H, or in a film.", "series": "Quadrupole couplings: added H atoms in amorphous In–Zn oxide (In:Zn = 1:1)", "cell": {"name": "cell 1, site 76", "atoms_with_no_defect": "In36 Zn36 O90", "side_Å": 12.82, "film's_density_g/cm³": 6.32}, "charge": "−1", "hydrogen_is": "a hydroxyl", "atoms_within_4_Å_of_the_defect_or_described_below,_by_their_numbers_in_this_cell,_xyz_in_Å": "H 162: 0.00 0.00 0.00; O 121: 0.62 0.63 -0.40; O 137: -1.62 -0.99 1.10; O 76: -0.91 -1.39 -1.82; In 7: 0.81 -0.34 -2.42; In 17: -0.79 2.46 -0.27; Zn 64: -0.15 -0.93 2.42; O 95: 1.72 -0.87 1.82; Zn 65: -0.96 -2.50 -0.26; In 26: 2.16 1.19 1.48; In 12: -2.55 0.10 -1.44; O 147: 0.71 2.78 1.40; O 119: 2.43 -1.40 -1.68; O 130: -2.03 2.06 1.66; O 157: 0.77 -3.26 0.18; In 5: 2.63 -2.24 0.42; Zn 40: -2.97 0.36 1.84; O 91: 3.47 1.15 -0.10; O 85: -0.37 0.52 3.72; O 110: 1.26 1.37 -3.52", "about_this_form": ["In r²SCAN this form's highest filled level lies over the conduction edge or within 0.3 eV of it, so in a larger cell the band may take its electrons.", "Its H is bonded as at charge +1, and metals nearby trap the two further electrons. Except in Ga-rich films with no In, such forms nearly always lie over their site's form at +1 in HSE06, even with the Fermi level at the conduction edge."], "nuclei": [{"nucleus": "²H of atom 162", "is": "a hydroxyl's H", "neighbours_(and_how_many_O_each_metal_has)": "nearest O at 0.973 and 2.19 Å; its O has In at 2.25 Å (5 O), In at 2.31 Å (5 O), In at 2.50 Å (5 O)", "C_Q_MHz": {"r²SCAN": 0.278, "LAK": 0.278, "HSE06": 0.28}, "η": {"r²SCAN": 0.03, "LAK": 0.03, "HSE06": 0.03}}, {"nucleus": "¹⁷O of atom 121", "is": "a hydroxyl's O", "neighbours_(and_how_many_O_each_metal_has)": "In at 2.25 Å (5 O), In at 2.31 Å (5 O), In at 2.50 Å (5 O); H at 0.973 Å", "from_the_defect_Å": 0.97, "in_the_perfect_film": "In at 2.03 Å (5 O), In at 2.14 Å (6 O), In at 2.17 Å (6 O)", "moved_from_there_Å": 1.55, "in_the_perfect_film_in_r²SCAN": {"C_Q_MHz": 6.13, "η": 0.18}, "C_Q_MHz": {"r²SCAN": -6.24, "LAK": -6.68, "HSE06": -6.25}, "η": {"r²SCAN": 0.46, "LAK": 0.43, "HSE06": 0.54}}, {"nucleus": "¹¹⁵In of atom 17", "is": "a metal with a share of the trapped electrons", "neighbours": "O at 2.25, 2.26, 2.31, 2.33 and 2.50 Å; nearest metal Zn at 3.04 Å", "from_the_defect_Å": 2.6, "in_the_perfect_film": "O at 2.03, 2.16, 2.16, 2.19 and 2.28 Å; nearest metal Zn at 2.98 Å", "moved_from_there_Å": 0.39, "s_electrons_gained_in_r²SCAN": 0.11, "in_the_perfect_film_in_r²SCAN": {"C_Q_MHz": -248, "η": 0.98}, "C_Q_MHz": {"r²SCAN": -160, "LAK": -178, "HSE06": -177}, "η": {"r²SCAN": 0.8, "LAK": 0.73, "HSE06": 0.79}}, {"nucleus": "¹¹⁵In of atom 12", "is": "a metal with a share of the trapped electrons", "neighbours": "O at 2.21, 2.22, 2.24, 2.40 and 2.46 Å; nearest metal Zn at 3.02 Å", "from_the_defect_Å": 2.93, "in_the_perfect_film": "O at 2.14, 2.19, 2.21, 2.27, 2.28 and 2.36 Å; nearest metal Zn at 3.09 Å", "moved_from_there_Å": 0.5, "s_electrons_gained_in_r²SCAN": 0.1, "in_the_perfect_film_in_r²SCAN": {"C_Q_MHz": -190, "η": 0.86}, "C_Q_MHz": {"r²SCAN": 187, "LAK": 194, "HSE06": 202}, "η": {"r²SCAN": 0.23, "LAK": 0.34, "HSE06": 0.3}}], "other_atoms_within_4_Å": {"columns": "the atom (and its neighbours), its distance from the defect in Å, C_Q in MHz in the perfect film in r²SCAN, the same here in r²SCAN, LAK and HSE06, and η here in r²SCAN", "rows": ["O 137 (Zn4, was InZn3) 2.19 -1.49 -1.08 -1.03 -1.14 0.87", "O 76 (In2Zn2) 2.47 2.76 2.83 2.64 2.94 0.29", "In 7 (5 O, was 6 O) 2.58 250 -154 -155 -163 0.87", "Zn 64 (4 O) 2.60 19.3 14.4 14.7 14.6 0.51", "O 95 (In2Zn2) 2.65 1.26 2.53 2.34 2.68 0.34", "Zn 65 (4 O) 2.69 33.1 23.8 24.3 24.1 0.47", "In 26 (5 O, was 4 O) 2.88 -305 272 269 285 0.70", "O 147 (In4) 3.19 -2.59 -2.63 -2.43 -2.81 0.52", "O 119 (In3Zn) 3.27 -2.20 -1.68 -1.51 -1.88 0.70", "O 130 (In2Zn2) 3.34 -1.52 1.11 0.99 1.30 0.72", "O 157 (In2Zn2) 3.35 -1.54 -1.24 -1.16 -1.28 0.93", "In 5 (6 O) 3.49 205 202 201 213 0.45", "Zn 40 (4 O) 3.51 10.8 11.1 11.4 11.4 0.45", "O 91 (In2Zn) 3.65 -5.81 -5.96 -5.62 -6.30 0.95", "O 85 (In3Zn) 3.77 -1.87 -2.11 -2.07 -2.11 0.70", "O 110 (In2Zn2) 3.98 2.83 2.68 2.51 2.79 0.64"]}, "run_times": ["r²SCAN ground state, with core levels and field gradients, in VASP, 2 runs (162 to 163 atoms): 437 to 546 s each on 16 vCPUs (AMD EPYC, Intel Xeon).", "LAK ground state, with core levels and field gradients, in VASP (163 atoms): 647 s on 16 vCPUs (Intel Xeon).", "HSE06 ground state, with core levels and field gradients, in VASP (163 atoms): 3,682 s on 16 vCPUs (Intel Xeon)."]}